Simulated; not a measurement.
{"formula": "Sc2CoZn", "space_group": "Fm-3m", "property": "relaxed structure and formation energy", "method": {"name": "r²SCAN", "program": "dft", "known_error": "On magnetic metals in our tests, it missed measured formation enthalpies by 0.08 eV per atom and volumes by 2% on average. Its competing phases and elements may have used any of our builds. Put on one zero, their energies agreed within 0.13 meV per atom in nine of ten, but about one magnetic run in fifty ended in another state."}, "notes": ["A learned potential took the relaxation's first steps, and DFT finished it. No distortion of lower symmetry was looked for, except any that an order of spins or orbitals brings, so the crystal may be unstable against one.", "The hull is built from a list of measured and predicted phases of these elements, in the same method. Most of those were relaxed by a learned potential and then loosely by DFT, which in a few left the potential's cell as it was.", "In our tests the cohesive energies of 22 transition metals missed by 0.4 eV per atom on average, and a compound carries its elements' errors in proportion.", "The states at the Fermi level are averaged over about 0.1 eV.", "The formation energy is relative to hcp Sc (ferromagnetic in r²SCAN, unlike the real metal; the moments lower that metal by about 40 meV per Sc atom), ferromagnetic fcc Co (lower in r²SCAN than its usual form) and hcp Zn.", "r²SCAN puts the magnetic metals Cr, Fe and Co too low in energy beside many of their compounds, so one that has been made can seem unstable, most of all where that element is among its competing phases. In our tests, the formation energies of CoSb, Co₂P, Zr₂Co, HfCo₂, FeGe, FeSi and Cr₃Si lay about 0.1 to 0.2 eV per atom above measured ones, but those of Pt's alloys with Cr or Fe (CrPt₃, FePt, FePt₃ and Fe₃Pt) lay about as far below.", "r²SCAN can give a metal moments that are too large, or that the real one lacks, and can choose the wrong order."], "structure": {"cell": {"a": 6.495}, "sites": [["Sc", "8c", 0.25, 0.25, 0.25], ["Co", "4a", 0, 0, 0], ["Zn", "4b", 0.5, 0.5, 0.5]], "relaxed_in": "r²SCAN", "before_relaxation": {"source": "a calculated one from the Alexandria database", "space_group": "Fm-3m", "cell": {"a": 6.462}, "sites": [["Sc", "8c", 0.25, 0.25, 0.25], ["Co", "4a", 0, 0, 0], ["Zn", "4b", 0.5, 0.5, 0.5]]}}, "values": {"formation_energy_eV_per_atom": -0.328, "energy_above_hull_meV_per_atom": 48, "cohesive_energy_eV_per_atom": 3.89, "band_gap_eV": 0.0, "states_at_fermi_level_per_eV_per_atom": 0.53, "unenhanced_sommerfeld_coefficient_mJ_per_K2_per_mol_of_atoms": 1.24, "density_g_per_cm3": 5.19, "volume_Å3_per_atom": 17.12, "magnetic_order": "ferromagnetic", "kind_of_order_is_decided_in_this_method": true, "net_moment_μB_per_formula_unit": 0.54, "dimensions_of_bonding": 3, "is_polar": false, "nearest_neighbours_Å": {"Sc–Co": 2.81, "Sc–Zn": 2.81}, "neighbours": {"Sc": "4 Co at 2.81 Å, 4 Zn at 2.81 Å and 6 Sc at 3.25 Å", "Co": "8 Sc at 2.81 Å and 6 Zn at 3.25 Å", "Zn": "8 Sc at 2.81 Å and 6 Co at 3.25 Å"}, "lowest_mixture_of_other_formulas": [{"formula": "Sc3CoZn2", "space_group": "P4/mmm", "share_of_atoms": 0.5, "formation_energy_eV_per_atom": -0.385, "structure_is_from": "Alexandria"}, {"formula": "Sc3Co2Zn", "space_group": "P4/mmm", "share_of_atoms": 0.5, "formation_energy_eV_per_atom": -0.353, "structure_is_from": "OQMD"}], "energy_above_that_mixture_meV_per_atom": 41}, "notes_on_the_results": {"notes": ["The crystal lies 48 meV per atom above another structure of this formula, one from Alexandria in space group P4/mmm. That structure has a formation energy of −0.376 eV per atom and 17.1 Å³ per atom, and is listed with 4 atoms in its primitive cell. On its own mesh of k-points, that structure's gap is zero in r²SCAN.", "The relaxed crystal is itself among the listed phases, one built by analogy with a form of Sc₂IrZn."]}, "run_times": {"relaxation_and_ground_state": ["The learned potential PET-OMat, first guess at the structure, which DFT may not use (4 atoms): 7 s on 4 vCPUs (AMD EPYC).", "r²SCAN single point, 7 runs: from 6 s (4 atoms, 9×9×9 k-mesh, light settings) to 27 s (8 atoms, 432 k-points, spin-polarised, light settings) on 4 vCPUs (Intel Xeon), summing to 82 s.", "r²SCAN single point, 3 runs (spin-polarised): from 7 s (16 atoms, 216 k-points, light settings) to 12 s (8 atoms, 1,728 k-points) on 16 vCPUs, summing to 29 s.", "r²SCAN relaxation (4 atoms, 8×8×8 k-mesh, spin-polarised, 5 steps): 14 s on 4 vCPUs (Intel Xeon).", "r²SCAN relaxation, 2 runs (4 atoms, spin-polarised, 4 steps): 10 s (15×15×15 k-mesh) and 10 s (3,456 k-points) on 16 vCPUs (Intel Xeon).", "r²SCAN single point with band energies (4 atoms, 3,456 k-points, bands at 108 k-points, spin-polarised): 27 s on 4 vCPUs (Intel Xeon).", "Together these used 22 vCPU-minutes."]}}